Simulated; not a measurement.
{"formula": "Ca2Zn3Al6", "space_group": "P-62m", "property": "orbital make-up of the electronic states", "method": {"name": "r²SCAN, with Löwdin's projections of the states", "program": "our DFT code", "known_error": "In our tests on 61 crystals, our DFT code and VASP agreed within 0.05 eV on a centre and 1 point on a share nine times in ten, but another choice of orbitals often changes a share by 10 to 60% of itself, and typically moves a centre by 0.1 eV, or by 0.3 for an early metal's d and 0.7 for a metal's p."}, "notes": ["Our DFT code projects the states on free atoms' orbitals, made orthogonal by Löwdin's method, and our own script averages over energy, so counts and shares are approximate.", "A shell's centre is the mean energy of the middle 80% of its filled states, over all its element's atoms, and its marks are the means around their 10% and 90% points. Its count includes its share of the bonds, so a formally empty shell has one too.", "In our tests against measurement (in arXiv:1505.05245 and arXiv:2007.11150), r²SCAN put the d states of Zn and Cd 1.6 to 3.2 eV too high.", "Energies are from the Fermi level, and states are counted down to −17 eV. A shell may have gaps between its marks, so its centre is a mean and needn't be a level. Weight in a distant band can pull a mark far out, and the centre too.", "Densities of states are of both spins, and are converged to about 5%, except beside narrow peaks and in dips. Those at the Fermi level are averaged over about 0.1 eV, so beside a steep edge they take in its tail.", "The rest of the states lies in shells that aren't named, such as most elements' outer s, or in no orbital, as between the atoms. Most metals' empty p shells aren't projected on, so their neighbours' counts and shares take in part of that weight.", "The empty d shell of Ca is projected on for the shares, and not for the counts.", "The d shell of Ca is wide enough to take in part of the neighbours' states, so its weight at the Fermi level can be too high."], "values": {"filled_shells": {"Zn 3d": {"electrons_per_atom": 9.9, "centre_eV": -7.69, "lower_mark_eV": -7.9, "upper_mark_eV": -7.5}, "Al 3p": {"electrons_per_atom": 2.7, "centre_eV": -3.08, "lower_mark_eV": -7.3, "upper_mark_eV": -0.7}}, "states_at_the_fermi_level_per_eV_per_atom": 0.31, "mean_states_per_eV_per_atom_in_ranges_from_the_fermi_level": {"−1.5 to 0 eV": 0.37, "−0.3 to 0 eV": 0.3, "0 to 0.3 eV": 0.3, "0 to 1.5 eV": 0.25}, "shares_at_the_fermi_level_percent": {"Al 3p": 50, "Ca 3d": 26, "Zn 3d": 1, "the rest": 24}, "states_at_the_fermi_level_per_eV_per_atom_of_its_element": {"Ca 3d": 0.44, "Zn 3d": 0.012, "Al 3p": 0.28}}, "structure": {"cell": {"a": 7.712, "c": 4.19}, "sites": [["Ca", "2c", "1/3", "2/3", 0], ["Zn", "3g", 0.375, 0, 0.5], ["Al", "3f", 0.1961, 0, 0], ["Al", "3g", 0.7044, 0, 0.5]], "relaxed_in": "r²SCAN", "starting_structure": "a calculated one from the Alexandria database"}, "ground_state": {"method": "r²SCAN", "program": "our DFT code", "energy_above_hull_meV_per_atom": 25, "magnetic_order": "none"}, "notes_on_the_results": {"notes": ["Within 1.5 eV of the Fermi level the density of states, per eV and atom and averaged over about 0.1 eV, is highest (0.44) at −1.25 eV. Within 1.5 eV of the Fermi level it is lowest (0.19) at +1.05 eV."]}, "run_times": {"this_property": ["Our DFT code, r²SCAN single point with density of states, 2 runs (11 atoms, 324 k-points, 1,600-point k-mesh for the density of states): 16 to 19 s each on 16 vCPUs (AMD EPYC).", "Of these, the runs added for the analysis of the shells (methods run: r²SCAN) used 4.3 vCPU-minutes.", "Of these, the runs added for the analysis of the Fermi level (methods run: r²SCAN) used 5.1 vCPU-minutes.", "A calculation may also rest on runs that weren't added for it."]}}